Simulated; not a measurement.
{"fragment": "OOH", "formula": "HO2", "face": "Ni(111)", "about": "Part of a network of reactions for the thermal atomic layer deposition of Ni on itself. The slab was cut from the crystal at rev-vdW-DF2's lattice (a = 3.497 Å), and is 6.1 Å thick, with its lowest 50% of atoms held. It's a magnet in rev-vdW-DF2, with up to 0.7 μB on an atom, and the learned potentials that proposed its structures take no spin. In rev-vdW-DF2's tests of this slab with Cl, CO and an adatom, a finer k-mesh than the energies' moved an energy of adsorption by up to 0.01 eV (0.8%), a wider cell (where the site was the same) by 0.007 eV (0.4%), and more held layers by 0.01 eV (0.6%), where the percentages are of those energies' mean size. r²SCAN+rVV10 makes the clean slab a stronger magnet than rev-vdW-DF2 does (0.81 μB an atom against 0.65), and can stand apart on it: counted from CH₄ and H₂, it puts a C atom 0.48 eV higher, against at most 0.13 on the pure metals without spin.", "method": "Plane-wave PAW DFT. rev-vdW-DF2 made the structures and vibrations, from starts that learned potentials proposed, and r²SCAN+rVV10, optB88-vdW and RPBE are single points on those structures. optB88-vdW is close kin to rev-vdW-DF2, so their agreement shows little, and RPBE has no dispersion, so it binds large fragments too weakly. A star marks what is adsorbed. Each fragment is alone in its cell on a clean face, where a film that grows is crowded and rough. Energies are electronic, with no zero-point energy unless they say so. The slab is Ni64, with its lowest 32 atoms held, in a cell of 0.85 nm² by 22.5 Å, with a dipole correction. Its k-mesh is 2×2 shifted for structures and 3×3 shifted for energies, which are extrapolated from a Gaussian smearing of 0.2 eV. Each energy had a search for lower electronic states. rev-vdW-DF2's also tested for a magnet, and the other methods have spin only where it found one. Free molecules and solids were relaxed in rev-vdW-DF2 too, in cells and meshes of their own, and each method has one cutoff for them and the slab. Atoms count as bonded within 1.22 times the sum of their covalent radii plus 0.1 Å, and hollows of different stacking aren't told apart. Wavenumbers are with the slab held still, so by the reduced mass the stretch of a bond to one of its atoms is too low, by up to about half where that atom is much the lighter.", "search": "The learned potential PET-MAD relaxed 40 starts, which were made by docking it at random sites. Another learned potential relaxed 96 more starts. DFT relaxed 3 of the proposed structures.", "known_errors": ["Against 9 binding energies of H, O and small molecules on Ru, Rh and Ir, derived from measurements, the mean absolute error was 0.33 eV (29% of the mean size) in rev-vdW-DF2, 0.49 (43%) in r²SCAN+rVV10, 0.33 (29%) in optB88-vdW and 0.29 (25%) in RPBE. In rev-vdW-DF2, all of them were too strong. RPBE's error is mostly that of NH₃ and two alkanes, which it binds too weakly or not at all. In rev-vdW-DF2, 7 differences between them of over 0.2 eV (0.61 on average) were 25% off, and 100% had the right sign. So rev-vdW-DF2 missed our pass mark (0.2 eV and 25%, with differences under 50% off and 85% right in sign). Trends between faces are barely tested. No measured case had a halogen, a precursor or a large ligand, or was on Mo or a compound.", "A random 75 early fragments were searched again, about three times as hard and from another seed. In rev-vdW-DF2 that found a state over 0.1 eV lower (3% of a mean formation energy) in 6 of them, by at most 0.8 eV. The larger ones among them had had about 50 to 65 starts on PET-MAD, where later ones have 112."], "first_starts_that_became_something_else_on_PET-MAD": {"OH* + O*": 40}, "outcome": "No minimum was found in which it stays whole. In rev-vdW-DF2 the lowest of its starts relaxed to OH* + O*.", "run_times": ["a search for a fragment's poses with the learned potential PET-MAD (67 atoms): 151 s on 16 vCPUs (AMD EPYC).", "relaxations with a learned potential, and not DFT (67 atoms): 12 s on one shared H100.", "rev-vdW-DF2 relaxation of a slab, 4 runs (64 to 67 atoms): 78 to 1,065 s each on 16 vCPUs (AMD EPYC, Intel Xeon).", "rev-vdW-DF2 single point on a slab, with a search for lower electronic states, 2 runs (64 atoms): 145 to 168 s each on 16 vCPUs (AMD EPYC, Intel Xeon).", "r²SCAN+rVV10 single point on a slab, with a search for lower electronic states (64 atoms): 550 s on 16 vCPUs (Intel Xeon).", "optB88-vdW single point on a slab, with a search for lower electronic states (64 atoms): 158 s on 16 vCPUs (AMD EPYC).", "RPBE single point on a slab, with a search for lower electronic states (64 atoms): 316 s on 16 vCPUs (Intel Xeon)."]}